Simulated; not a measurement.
{"formula": "LaY4", "space_group": "I4/m", "property": "magnetic ground state among collinear orders", "method": {"name": "r²SCAN", "program": "dft", "known_error": "On metals with no moment on V to Ni or in an f shell in our tests, it told rightly whether a magnet has a net moment or is an antiferromagnet in 4 of 7, gave moments to 7 of 18 that have no magnetic order, and made weak magnets' moments several times too large. Its competing phases and elements may have used any of our builds. Put on one zero, their energies agreed within 0.13 meV per atom in nine of ten, but about one magnetic run in fifty ended in another state."}, "notes": ["The moments are spins alone, and a site's is that within a sphere whose radius is about 0.4 of its atom's shortest bond."], "caution": "Some of these results are doubtful; see the notes after them.", "structure": {"cell": {"a": 8.145, "c": 5.184}, "sites": [["La", "2a", 0, 0, 0], ["Y", "8h", 0.2007, 0.4008, 0]], "relaxed_in": "r²SCAN", "starting_structure": "a calculated one from the Alexandria database"}, "values": {"magnetic_order": "antiferromagnetic", "kind_of_order_is_decided_in_this_method": true, "net_moment_μB_per_formula_unit": 0.0, "site_moments_μB": {"Y": [0.19, -0.19, 0.09, -0.09]}, "list_of_orders": [{"order": "spins opposed in all of the Y–Y pairs at 3.62 Å, half at 3.63 Å and all at 3.66 Å", "energy_meV_per_magnetic_atom": -8.6}, {"order": "no moments", "energy_meV_per_magnetic_atom": 0}]}, "ground_state": {"method": "r²SCAN", "program": "dft", "energy_above_hull_meV_per_atom": 75}, "notes_on_the_results": {"notes": ["By their coarse meshes of k-points, the list's energies can be several meV off.", "Another structure of this formula, one from Alexandria in space group R-3m, lies 29 meV per atom below the crystal.", "Spins are opposed in all of the Y–Y pairs at 3.66 Å and in all at 5.14 Å. The spins form alternating (110) layers, 2.3 to 3.5 Å apart. DFT often gives a metal weak moments that the real one lacks, so this one's may not be real.", "This is the lowest state found from eight collinear starts. The list's distances and energies, per magnetic atom, are from rougher runs with fewer k-points, on the structure relaxed from parallel spins. The order that ends lowest has all at 3.62 Å and all at 3.66 Å opposed. With the two compared states relaxed and with the full k-points, this state lies 10.3 meV per magnetic atom below the state without moments. The atoms that count as magnetic here are half of the Y.", "In its magnetic order, a distortion strains the crystal by up to 0.6%, which is averaged out in the structure that is given."]}}